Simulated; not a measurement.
{"formula": "Na2ZnB6O11", "space_group": "C2/c", "property": "lattice thermal conductivity", "of": {"temperature_K": 300}, "method": {"name": "the phonons' Boltzmann equation with three-phonon, four-phonon and isotope scattering, and wave-like tunnelling between branches, on forces from r²SCAN", "program": "The DFT code, and phono3py 4.13, with our own scripts for the force constants, the four-phonon rates and the isotopes' scattering", "known_error": "In our test of r²SCAN near 300 K on 7 crystals with such strongly damped phonons, it was typically a factor of 1.4 from the measured value, and mostly too low. Our first tests had four-phonon rates from the quartic constants alone. With this record's method, on r²SCAN's or r²SCAN+rVV10's forces from the DFT code, 68 crystals' conductivities near 300 K lay a median of 12% above their measured values, and missed them by a factor of 1.3 on average. Most of those have no molecular ion."}, "notes": ["The crystal is taken as perfectly ordered, and any mixing of its elements on one kind of site, as in a solid solution, would usually lower the conductivity, and greatly if their masses differ widely.", "The conductivity is a mean over directions, for the perfect lattice as it is at 0 K, whether or not that survives to this temperature.", "The force constants were fitted to the forces in 70 randomly displaced supercells, with Born charges found by perturbation theory with r²SCAN.", "The strongest bonds set the cubic forces' share, which says little of a loosely held atom.", "The carriers' medians are weighted by the heat that each mode carries, and that of the free path needn't be the product of the other two. These medians follow whichever modes still carry the heat, so more scattering can raise them.", "Branches are counted from the lowest at each wavevector.", "The phonons' mesh has 150 wavevectors, and a listed mode's share of the heat is that of all its equivalent wavevectors together. The modes nearest Γ also stand for the longer waves that the mesh misses, so their shares, and those of the lowest frequencies, depend on the mesh. The four-phonon rates are sampled at random, so the lifetime and share of a mode that is scattered mostly that way can be far off.", "Tunnelling between branches is in the conductivity, and is left out of the shares of the heat and of the medians.", "An element's sites are numbered in the order in which the structure lists them.", "Wavevectors q are in the reciprocal axes of the conventional cell.", "The remaining notes are on the crystal's structure and ground state.", "The gap in r²SCAN is typically 20 to 30% too narrow, by our tests."], "caution": "Some of these results are doubtful; see the notes after them.", "values": {"conductivity_W_per_m_K": 1.1, "conductivity_by_axis_W_per_m_K": {"a": 1.0, "b": 1.1, "c": 1.2}, "isotopically_pure_conductivity_W_per_m_K": 1.1, "conductivity_in_100_nm_grains_W_per_m_K": 1.1, "conductivity_by_axis_within_one_100_nm_grain_W_per_m_K": {"a": 0.99, "b": 1.1, "c": 1.1}, "frequency_below_which_heat_is_carried_in_100_nm_grains_cm-1": {"50%": 98, "90%": 643}, "percent_of_heat_by_the_lowest_three_branches_in_100_nm_grains": 16, "lattice_thermal_diffusivity_mm2_per_s": 0.48, "isochoric_heat_capacity_MJ_per_m3_K": 2.24, "heat_carriers": {"median_free_path_nm": 1.6, "median_speed_km_per_s": 1.9, "median_lifetime_ps": 0.98, "percent_of_heat_capacity_that_carries_half_the_heat": 4.0}, "frequency_below_which_heat_is_carried_cm-1": {"50%": 91, "90%": 634}, "percent_of_heat_by_frequency_cm-1": {"0 to 100": 53, "100 to 200": 20, "200 to 300": 6, "300 to 400": 2, "400 to 500": 3, "500 to 600": 6, "600 to 700": 3, "700 to 800": 3, "over 800": 4}, "percent_of_heat_by_branch": {"1": 4, "2": 5, "3": 7, "4": 7, "5": 8, "6": 6, "7 to 120": 63}, "modes_that_carry_the_most_heat": [{"branch": 7, "at": "q = (0, 0, 1/3)", "equivalent_wavevectors": 2, "frequency_cm-1": 77, "speed_km_per_s": 6.1, "lifetime_ps": 3.8, "percent_of_heat": 6.7}, {"branch": 6, "at": "q = (1/5, 1/5, −1/3)", "equivalent_wavevectors": 4, "frequency_cm-1": 75, "speed_km_per_s": 4.3, "lifetime_ps": 1.6, "percent_of_heat": 2.2}, {"branch": 2, "at": "q = (1/5, 1/5, 0)", "equivalent_wavevectors": 4, "frequency_cm-1": 29, "speed_km_per_s": 3.5, "lifetime_ps": 2.2, "percent_of_heat": 1.9}, {"branch": 7, "at": "q = (0, 1/5, 1/3)", "equivalent_wavevectors": 4, "frequency_cm-1": 83, "speed_km_per_s": 3.3, "lifetime_ps": 2.1, "percent_of_heat": 1.7}, {"branch": 7, "at": "q = (1/5, 0, 1/3)", "equivalent_wavevectors": 2, "frequency_cm-1": 87, "speed_km_per_s": 5.2, "lifetime_ps": 2.0, "percent_of_heat": 1.7}, {"branch": 7, "at": "q = (1/5, 1/5, 1/3)", "equivalent_wavevectors": 4, "frequency_cm-1": 88, "speed_km_per_s": 3.8, "lifetime_ps": 1.9, "percent_of_heat": 1.6}, {"branch": 5, "at": "q = (1/5, 1/5, 0)", "equivalent_wavevectors": 4, "frequency_cm-1": 72, "speed_km_per_s": 4.2, "lifetime_ps": 1.1, "percent_of_heat": 1.4}, {"branch": 2, "at": "q = (1/5, 0, 0)", "equivalent_wavevectors": 2, "frequency_cm-1": 17, "speed_km_per_s": 5.8, "lifetime_ps": 1.4, "percent_of_heat": 1.3}], "heat_capacity_weighted_anharmonic_linewidth_percent_of_frequency": 6.4, "that_linewidth_without_four_phonon_scattering_percent": 3.1, "cubic_forces_at_classical_thermal_displacements_percent_of_harmonic": 12, "four_phonon_percent_of_heat_carrying_phonons_scattering": 30, "tunnelling_percent_of_conductivity": 46}, "structure": {"cell": {"a": 10.679, "b": 7.397, "c": 11.443, "beta": 111.96}, "sites": [["Na", "8f", 0.1441, 0.0874, 0.0352], ["Zn", "4e", 0, 0.3663, 0.25], ["B", "8f", 0.0931, 0.2981, 0.5118], ["B", "8f", 0.1188, 0.2937, 0.7361], ["B", "8f", 0.2356, 0.476, 0.1517], ["O", "4e", 0, 0.6274, 0.25], ["O", "8f", 0.022, 0.2351, 0.3962], ["O", "8f", 0.084, 0.2078, 0.6131], ["O", "8f", 0.1772, 0.4493, 0.5315], ["O", "8f", 0.1863, 0.1711, 0.8413], ["O", "8f", 0.2095, 0.453, 0.7496]], "relaxed_in": "r²SCAN", "starting_structure": "a calculated one from the Materials Project"}, "ground_state": {"method": "r²SCAN", "program": "dft", "energy_above_hull_meV_per_atom": 8, "magnetic_order": "none"}, "notes_on_the_results": {"notes": ["The isotopes' scattering is by Tamura's formula, with each atom's density of modes from our own sum over 8,333 wavevectors, in place of phono3py's widths.", "The four-phonon rates are our own sum of the golden rule. Beside the quartic constants, their amplitude has the cubic ones in second order, which cancel much of the quartic term where stiff bonds swing. Here four-phonon scattering still gives much of the mean linewidth. Small errors in the fitted constants can spoil that cancellation, so the linewidth may be too high, and the conductivity too low.", "Resonances, which the three-phonon rates already count, are subtracted from the four-phonon ones, and a rate that then falls below zero is set to zero.", "The conductivity along c may not be converged, since the mesh of phonons has no more wavevectors along c than the coarser one that checks it.", "The conductivity would be 70% higher without four-phonon scattering, and unchanged in the relaxation-time approximation. The rise without four-phonon scattering is more than those collisions' share suggests, partly since it rests on modes with little other scattering, which are sampled coarsely.", "Our own correction for the longest sound waves, which phono3py's mesh samples poorly, gives 5% of the conductivity.", "The grains' walls are taken to scatter every phonon. The conductivity in grains includes 0.50 W/(m K) of tunnelling, which was calculated again with the walls' scattering added to the modes' widths. The values by axis within one grain include tunnelling.", "Tunnelling isn't calculated again for the mean values without four-phonon scattering and with one isotope of each element, but is held at 0.50 W/(m K).", "By the fitted force constants, the lowest optical mode at Γ is 40 cm⁻¹, moving the atoms mostly along a, with 58% of its kinetic energy on Zn and 33% on O (15% on O6); and the lowest mode of the waves that double the cell, at q = (0, 0, 1/2), is 20 cm⁻¹, with 58% of its kinetic energy on O (16% on O6 and 12% on O3), 20% on B, 11% on Zn and 11% on Na. Under 40 cm⁻¹ the fit can be off by tens of cm⁻¹, and can hide a weak instability. A mode can be low because its atoms are heavy, so these shares needn't show which atom is held most loosely.", "At 300 K its phonons are strongly damped. Heat then also shifts their frequencies, which is left out, and can change the value by a third or more.", "A separate calculation of its harmonic spectrum, by frozen waves, found no imaginary mode at its own wavevectors.", "The remaining notes are on the crystal's structure and ground state.", "The crystal's relaxation began in space group Cc with 40 atoms in the primitive cell, and ended within 0.03 Å of the higher symmetry of space group C2/c."]}, "run_times": {"this_property": ["Drawing of randomly displaced supercells: 6 s on 4 vCPUs (Intel Xeon).", "r²SCAN single point, 74 runs: from 9 s (120 atoms, 2 k-points) to 59 s (200 atoms, 4 k-points) on 16 vCPUs, summing to 32 min.", "r²SCAN DFPT permittivity and Born charges with their ground state (40 atoms, 30 k-points, further k-points of its own for the field's response): 48 s on 16 vCPUs (Intel Xeon).", "phono3py and our own script, phonon Boltzmann transport with three-phonon scattering and randomly sampled four-phonon processes, after a fit of force constants to given forces (40 atoms, 150 three-phonon q-points): 26 min on 16 vCPUs (Intel Xeon).", "Together these used 16 vCPU-hours."]}}